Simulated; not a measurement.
{"formula": "InAs", "space_group": "F-43m", "property": "pair of antisites", "of": {"defect": "As and In on each other's sites", "charge": 0}, "method": {"name": "r²SCAN+rVV10 supercell, relaxed in a fixed cell", "program": "dft", "known_error": "It wasn't checked against measurement; in seven tests a larger cell changed it by up to 0.34 eV, and may change it by more where the two atoms aren't neighbours or leave their sites."}, "notes": ["Two nearby atoms of unlike elements, from among As and In, were exchanged in a supercell of 64 atoms that repeats every 12.2 Å, and all atoms were relaxed in the fixed cell.", "This functional tends to spread electrons that may really be localised, with a distortion and a deep level, and no starting structure was made to localise one.", "Only the neutral defect was calculated, though in a crystal with a gap a charged one may cost less."], "caution": "The crystal's structure or ground state is in some doubt; see the notes after the results.", "structure": {"cell": {"a": 6.083}, "sites": [["In", "4a", 0, 0, 0], ["As", "4c", 0.25, 0.25, 0.25]], "relaxed_in": "r²SCAN+rVV10", "starting_structure": "a measured one from the Crystallography Open Database"}, "values": {"energy_to_exchange_two_nearby_atoms_eV": 2.6}, "ground_state": {"method": "r²SCAN+rVV10", "program": "dft", "energy_above_hull_meV_per_atom": 0, "magnetic_order": "none"}, "notes_on_the_results": {"notes": ["The pair is As–In (2.63 Å), whose exchange takes 2.60 eV.", "The mean distance to the atoms that were nearest to each site goes from 2.63 to 2.69 Å with In on As's site and from 2.63 to 2.54 Å with As on In's site.", "The crystal's gap in r²SCAN+rVV10 is 0.13 eV, and the swap leaves 4.0 electrons in the conduction band or near it. Electrons or holes crowd the band of so small a cell, and an estimate of that, 0.39 eV, has been taken off the energy. Even so, the swap's energy can lie 0.5 eV from a lone one's.", "A learned potential (PET-OMat) gave DFT its first guess, and found no other low minimum by pushing the atoms around this pair, leaving aside any in which it goes back.", "The remaining notes are on the crystal's structure and ground state.", "In r²SCAN+rVV10, a gap as narrow as this crystal's is often half the real one, or less."]}, "run_times": {"this_property": ["The learned potential PET-OMat, relaxations of a supercell with an antisite pair (64 atoms, 1 defect position): 16 s on 16 vCPUs (Intel Xeon).", "r²SCAN+rVV10 relaxation in a fixed cell, 2 runs (64 atoms, 2×2×2 k-mesh): 2.0 min (3 steps) and 8.4 min (4 steps) on 16 vCPUs (AMD EPYC).", "r²SCAN+rVV10 single point, 3 runs (64 atoms): from 2.0 min to 3.3 min (both of those: 2×2×2 k-mesh, spin-polarised) on 16 vCPUs, summing to 8.2 min.", "r²SCAN+rVV10 single point, 2 runs (2 atoms): 3 s (256 k-points) and 4 s (864 k-points) on 4 vCPUs (Intel Xeon).", "Together these used 5.1 vCPU-hours.", "Its runs, timed or not, include those on the perfect crystal."]}}